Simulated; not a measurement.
{"formula": "C16H10F4O2S2", "space_group": "C2/c", "property": "orbital make-up of the electronic states", "method": {"name": "r²SCAN+rVV10, with Löwdin's projections of the states", "program": "our DFT code", "known_error": "In our tests on 61 crystals, our DFT code and VASP agreed within 0.05 eV on a centre and 1 point on a share nine times in ten, but another choice of orbitals often changes a share by 10 to 60% of itself, and typically moves a centre by 0.1 eV, or by 0.3 for an early metal's d and 0.7 for a metal's p."}, "notes": ["Our DFT code projects the states on free atoms' orbitals, made orthogonal by Löwdin's method, and our own script averages over energy, so counts and shares are approximate.", "A shell's centre is the mean energy of the middle 80% of its filled states, over all its element's atoms, and its marks are the means around their 10% and 90% points. Its count includes its share of the bonds, so a formally empty shell has one too.", "What a shell has below the lowest energy that is counted, as in the 2s bands of N, O and F, is left out, so its count can be short.", "Energies are from the valence-band top, and states are counted down to −12 eV. A shell may have gaps between its marks, so its centre is a mean and needn't be a level. Weight in a distant band can pull a mark far out, and the centre too.", "The shares of the highest filled and the lowest empty state are means over any states that are degenerate with them. Those within 0.3 eV can differ, since a flatter band nearby can outweigh that state.", "The rest of the states lies in shells that aren't named, such as most elements' outer s, or in no orbital, as between the atoms.", "The remaining notes are on the crystal's structure and ground state.", "In a crystal of molecules, the gap in r²SCAN+rVV10 was typically 35 to 45% narrower than by G₀W₀ in our tests."], "structure": {"cell": {"a": 20.753, "b": 7.914, "c": 9.672, "beta": 111.42}, "sites": [["C", "8f", 0.0328, 0.1192, 0.3028], ["C", "8f", 0.0354, 0.0703, 0.8154], ["C", "8f", 0.064, 0.4597, 0.172], ["C", "8f", 0.0875, 0.235, 0.3791], ["C", "8f", 0.1006, 0.388, 0.3222], ["C", "8f", 0.1393, 0.1941, 0.5176], ["C", "8f", 0.1899, 0.3157, 0.5672], ["C", "8f", 0.2506, 0.3103, 0.7012], ["H", "8f", 0.0083, 0.4702, 0.1457], ["H", "8f", 0.0708, 0.3751, 0.0891], ["H", "8f", 0.0838, 0.4161, 0.66], ["H", "8f", 0.1404, 0.0797, 0.58], ["H", "8f", 0.2472, 0.3007, 0.2276], ["O", "8f", 0.2033, 0.0837, 0.2649], ["S", "8f", 0.1747, 0.4803, 0.4412], ["F", "8f", 0.0327, 0.1359, 0.9437], ["F", "8f", 0.0882, 0.1509, 0.7922]], "relaxed_in": "r²SCAN+rVV10", "starting_structure": "a measured one from the Crystallography Open Database"}, "values": {"filled_shells": {"C 2p": {"electrons_per_atom": 2.6, "centre_eV": -5.13, "lower_mark_eV": -9.3, "upper_mark_eV": -1.2}, "H 1s": {"electrons_per_atom": 0.7, "centre_eV": -5.42, "lower_mark_eV": -9.3, "upper_mark_eV": -2.1}, "O 2p": {"electrons_per_atom": 4.6, "centre_eV": -3.28, "lower_mark_eV": -6.5, "upper_mark_eV": -0.4}, "S 3p": {"electrons_per_atom": 3.7, "centre_eV": -3.41, "lower_mark_eV": -7.5, "upper_mark_eV": -1.0}, "F 2p": {"electrons_per_atom": 5.2, "centre_eV": -5.89, "lower_mark_eV": -9.4, "upper_mark_eV": -3.5}}, "shares_within_0.3_eV_of_the_valence_band_top_percent": {"C 2p": 68, "O 2p": 15, "S 3p": 10, "H 1s": 4, "F 2p": 2, "the rest": 2}, "shares_within_0.3_eV_of_the_conduction_band_bottom_percent": {"C 2p": 66, "O 2p": 14, "S 3p": 13, "H 1s": 3, "the rest": 4}, "shares_of_the_highest_filled_state_percent": {"C 2p": 74, "S 3p": 14, "O 2p": 5, "H 1s": 4, "F 2p": 2, "the rest": 2}, "shares_of_the_lowest_empty_state_percent": {"C 2p": 66, "O 2p": 20, "S 3p": 8, "H 1s": 2, "the rest": 3}}, "ground_state": {"method": "r²SCAN+rVV10", "program": "our DFT code", "energy_above_hull_meV_per_atom": 312, "magnetic_order": "none"}, "notes_on_the_results": {"notes": ["The remaining notes are on the crystal's structure and ground state.", "Its volume ends 6% smaller than in the measured structure from which it began. The calculation leaves out thermal and zero-point expansion."]}, "run_times": {"this_property": ["Our DFT code, r²SCAN+rVV10 single point with density of states (68 atoms, 48 k-points, 384-point k-mesh for the density of states): 4.8 min on 16 vCPUs (Intel Xeon)."]}}